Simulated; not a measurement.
{"subject": "Diffusion of one Ru adatom on Si(111), with one CH₃ on each top Si atom", "series": ["Adatoms on Si(111), with one CH₃ on each top Si atom, in which the adatom changes"], "substrate": "The cell has C₉H₃₆Si₅₄ and one adatom, in 11.53 × 11.53 Å at 120°, and is 26.4 Å high. The slab was cut from the bulk crystal, with 3 bilayers and an H-capped back. The lowest bilayer and its H are held. Its lattice constants are r²SCAN+rVV10's. The clean slab was relaxed in each semilocal method, also from one random shake, which found nothing lower by over 0.02 eV.", "method": {"r²SCAN+rVV10": "Plane-wave PAW in the DFT code, with a cutoff of 510 eV (the middle of a smooth one), 2 × 2 k-points centred on Γ, Gaussian smearing of 0.01 eV extrapolated to zero, and a dipole correction. Spin is collinear, with a free moment. Each site and saddle is converged to 0.03 eV/Å on DFT's own forces, and each saddle's DFT curvature along its path is negative or nearly zero, unless a doubt says otherwise. Forces had an SCF tolerance of 1e-6 eV an atom, which is looser than the default. Each energy had the default, and the program's search for lower electronic states.", "rev-vdW-DF2": "Converged in the same way in the same cell, with a cutoff of 510 eV. Its points began at r²SCAN+rVV10's, and it had no search of its own for other sites or paths.", "PBEsol": "Converged in the same way in the same cell, with a cutoff of 510 eV. Its points began at r²SCAN+rVV10's, and it had no search of its own for other sites or paths.", "HSE06+D3(BJ)": "Single points on r²SCAN+rVV10's structures, at 510 eV, with the search for lower electronic states. D3 has its published weights, under which its coefficients can jump along a path, so the barriers are HSE06's without it. Only each route's highest saddle was repeated.", "search": "The learned potential PET-MAD-S v1.6.0 and then PET-OMat-S v1.0.0, corrected to this case's 377 r²SCAN+rVV10 points, proposed the structures. From 8 unlike places it found 60 sites and traced 79 paths between sites. Exchange with the surface's atoms isn't covered. Those counts may include copies that differ only by a turn of a methyl group. Every energy here is DFT's, but which sites a saddle joins, and the stability of each point in other directions, rest on that corrected potential. Two uncorrected potentials also relaxed starts on and between the surface's caps, and gave no new low site. Routes that stop at a minimum beneath the surface weren't sought.", "left_out": "The energies have no zero-point or thermal part, and no spin–orbit coupling. The cell is neutral, and the surface has no defects but those named."}, "known_errors": ["Against 87 measured barriers on flat faces, mostly of metals, r²SCAN+rVV10's median error is 26% (0.08 eV), more often too high than too low, which misses our mark of 20%. Between cases that share an adatom or a substrate and differ by over 0.1 eV, it has the right order in 169 of 186 pairs, with a mean error of 47% of the mean difference. The measurements have errors too, and those of different laboratories sometimes differ severalfold. Only 9 of them aren't on metals (Ge(001), Si(001), TiO2(110), graphene), and there the median error is 31% (0.09 eV), or 26% in PBEsol.", "Against 26 measured adsorption energies of metal atoms, nearly all on metals, r²SCAN+rVV10's median error is 26% (0.53 eV; always guessing the measured median gives 15%), and it binds too strongly in 21. That misses our mark of 10%.", "A harder search from other starts, begun on another potential, was made for 19 random cases of this sort (4 slower ones, on the less symmetric faces above all, had not ended, and may do worse). It changed 1 of 18 barriers by over 0.03 eV (+0.12 eV), and 3 more had a value in only one of the searches. Rearranged structures are only met by chance, and it met one over 0.1 eV below the usual search's lowest in 4 of those cases. In one its lowest site was 0.1 eV (3%) lower.", "Thicker or wider slabs of this sort weren't tried with an adatom."], "meanings": "An adsorption energy is from the clean slab and the free atom, and is negative where the atom binds. A barrier for hopping is the highest saddle on the lowest route that was found from the adatom's lowest site to a copy of it, less that site's energy. A structure counts as rearranged, and not as a site, if an atom of the slab has left its place, or if the adatom lies over 2 Å below where it would touch the slab from above (by covalent radii). The capping C isn't counted in that height, so a site may lie between the caps or under them. At a site no such C has come off the slab. Hydrogen isn't counted in that height, and at a site the hydrogens may have turned, and one may have left its atom, by up to 4.2 Å.", "doubts": ["Some of these results are doubtful; see the notes after them."], "energies_eV": {"adsorption energy": {"r²SCAN+rVV10": -2.745, "rev-vdW-DF2": -3.216, "PBEsol": -4.145, "HSE06+D3(BJ)": -2.349}, "adsorption energy in a structure with a surface bond to H opened": {"r²SCAN+rVV10": -0.576}, "adsorption energy in the rearranged structure": {"r²SCAN+rVV10": -4.847}}, "not_found": ["r²SCAN+rVV10 has no barrier for hopping in the easiest direction, as its search ended with no route whose site and highest saddle it had both matched to converged ones."], "agreement_between_methods": ["The adsorption energy spans 1.796 eV among these 4 methods, or 58% of their mean size.", "They agree on the sign of each energy that more than one of them gives."], "sites_and_saddles_in_r²SCAN+rVV10": {"lowest site": {"nearest_neighbours_A": "1 H at 1.94, 1 H at 1.96, 1 Si at 2.15, 1 Si at 2.28, 1 Si at 2.29", "height_over_the_clean_slab's_outermost_atom_A": -1.24, "most_displaced_atom_of_the_slab_but_any_H_that_keeps_its_bond": "Si, by 0.31 Å", "adatom's_Hirshfeld_moment_muB": 0.0, "highest_filled_and_lowest_empty_level_at_the_sampled_k_points_from_the_vacuum_eV": {"r²SCAN+rVV10": [-3.36, -2.84], "HSE06+D3(BJ)": [-3.69, -2.58]}, "atoms_around_the_adatom_A": "Ru 0.00 0.00 0.00; H -0.66 -1.01 1.52; H 0.44 1.14 1.54; Si 0.86 -0.49 -1.91; Si -1.51 -1.45 -0.90; Si 0.51 2.03 -0.91; C -1.56 -1.53 1.02; C 0.63 2.14 1.01; H 2.40 -0.57 1.24; H -2.28 1.58 1.22; H -2.43 -1.07 1.47; H -0.10 2.81 1.45; H 1.63 2.39 1.35; C 2.70 -1.55 0.86; H -1.44 -2.54 1.41; Si 2.68 -1.54 -1.04; H 2.00 -2.29 1.25; Si -1.37 3.01 -1.84; Si -3.30 -0.32 -1.84; C -3.28 1.83 0.86; Si -3.27 1.88 -1.04; H 0.35 -3.78 1.25; H 3.73 1.12 1.25"}, "rearranged structure": {"energy_over_the_lowest_site_eV": -2.102, "place": "beneath the surface", "nearest_neighbours_A": "1 Si at 2.41, 3 Si at 2.44, 3 Si at 2.71, 3 Si at 2.73", "height_over_the_clean_slab's_outermost_atom_A": -3.86, "most_displaced_atom_of_the_slab_but_any_H_that_keeps_its_bond": "Si, by 0.10 Å", "adatom's_Hirshfeld_moment_muB": 0.99, "cell's_moment_muB": 2.0, "highest_filled_and_lowest_empty_level_at_the_sampled_k_points_from_the_vacuum_eV": {"r²SCAN+rVV10": [-3.65, -3.2]}, "atoms_around_the_adatom_A": "Ru 0.00 0.00 0.00; Si 0.00 0.00 -2.41; Si 2.00 -1.15 0.80; Si 0.00 2.31 0.80; Si -2.00 -1.16 0.80; Si 1.92 1.11 1.55; Si 0.00 -2.22 1.56; Si -1.92 1.11 1.55; Si -1.93 -1.12 -1.57; Si 0.00 2.24 -1.57; Si 1.94 -1.12 -1.57; H 1.31 0.23 3.84; H -0.46 -1.25 3.84; H -0.86 1.03 3.84; C 1.88 1.08 3.46; C 0.00 -2.17 3.46; C -1.88 1.09 3.46"}, "structure with a surface bond to H opened": {"found": "Apart from the search, by a relaxation that began with the atom inside such a bond. Here one C–H bond has gone from 1.09 to 3.47 Å, with that H 1.68 Å from the adatom.", "nearest_neighbours_A": "1 H at 1.68, 1 C at 2.10", "height_over_the_clean_slab's_outermost_atom_A": 0.86, "most_displaced_atom_of_the_slab_but_any_H_that_keeps_its_bond": "H, by 2.76 Å, with its neighbours 1 Ru at 1.68 Å", "adatom's_Hirshfeld_moment_muB": 3.2, "atoms_around_the_adatom_A": "Ru 0.00 0.00 0.00; H -0.12 0.63 1.55; C 1.64 -0.49 -1.23; H -1.64 -1.16 -0.92; H 0.25 2.10 -0.89; H -2.23 0.55 -0.93; H 2.37 0.25 -0.90; H 1.96 -1.47 -0.86; C -2.41 -0.46 -1.30; H -0.12 -2.83 -0.87; H -1.45 2.63 -0.85; C -0.46 2.85 -1.27; Si 1.46 -0.48 -3.10; H -3.35 -0.79 -0.85; H 2.39 2.66 -0.84; H -0.13 3.80 -0.85; Si -0.46 0.63 -3.93; C -0.49 -3.78 -1.25; Si -2.41 -0.48 -3.20"}}, "clean_surface": {"band_edges_on_a_Γ_centred_3x3_mesh_from_the_vacuum_eV": {"r²SCAN+rVV10": [-3.96, -2.72], "HSE06+D3(BJ)": [-4.23, -2.56]}, "the_same_at_the_k_points_of_the_adatom's_runs,_which_can_miss_the_edges": {"r²SCAN+rVV10": [-3.96, -2.73], "HSE06+D3(BJ)": [-4.23, -2.56]}}, "free_atom": {"moment_muB": {"r²SCAN+rVV10": 4.0, "rev-vdW-DF2": 4.0, "PBEsol": 4.0, "HSE06+D3(BJ)": 4.0}}, "notes_on_the_results": {"doubts": ["The search's lowest site opens no bond of the surface's caps. A separate start, with the atom inside one of the surface's bonds to H, ended with one C–H bond open, 2.17 eV higher in r²SCAN+rVV10. That is only a local minimum, and other such structures, which can be far lower, weren't sought.", "The search in r²SCAN+rVV10 stopped at its limit of paths or time, with rival routes untraced, so a barrier may be too high.", "The search met a structure in which the atom has gone beneath the surface, or displaced or reacted with its atoms, and which is 2.10 eV lower in r²SCAN+rVV10. So any barriers are those of a metastable adatom, and the barrier to that structure, which wasn't calculated, may be lower.", "For the lowest site, the program warned in HSE06+D3(BJ) that D3's coefficients switch near this geometry, which affects the adsorption energy."]}, "run_times": ["r²SCAN+rVV10 relaxation of a clean slab (99 atoms): 86 s on 16 vCPUs (AMD EPYC).", "search for sites and paths on the learned potential PET-MAD-S v1.6.0 (100 atoms): 7,613 s on 8 vCPUs (AMD EPYC).", "r²SCAN+rVV10 single points that steer the search in the DFT code, 65 runs (100 atoms): 86 to 441 s each on 16 vCPUs (AMD EPYC, AMD EPYC 9755, Intel Xeon, Intel Xeon 6975P-C).", "search for sites and paths on the learned potential PET-OMat-S v1.0.0, corrected to the DFT points so far, 12 runs (100 atoms): 5,697 to 12,277 s each on 16 vCPUs (AMD EPYC, Intel Xeon).", "r²SCAN+rVV10 points that settle a minimum, and its search for lower states, in the DFT code, 14 runs (100 atoms): 360 to 1,301 s each on 16 vCPUs (AMD EPYC, Intel Xeon, Intel Xeon 6975P-C).", "r²SCAN+rVV10 points that settle a saddle, and its search for lower states, in the DFT code, 8 runs (100 atoms): 250 to 1,611 s each on 16 vCPUs (AMD EPYC, AMD EPYC 9755, Intel Xeon).", "r²SCAN+rVV10 single points that steer the search in the DFT code, 24 runs (100 atoms): 14 to 27 s each on one H100.", "r²SCAN+rVV10 points that settle a minimum, and its search for lower states, in the DFT code, 7 runs (100 atoms): 38 to 89 s each on one H100.", "r²SCAN+rVV10 points that settle a saddle, and its search for lower states, in the DFT code, 5 runs (100 atoms): 35 to 67 s each on one H100.", "search for sites between the caps, on the learned potential PET-MAD-S v1.6.0 (100 atoms): 137 s on 16 vCPUs (AMD EPYC).", "search for sites between the caps, on the learned potential PET-OMat-S v1.0.0 (100 atoms): 124 s on 16 vCPUs (AMD EPYC).", "r²SCAN+rVV10 single point of a clean slab, with the search for lower states, in the DFT code (99 atoms): 66 s on 16 vCPUs (AMD EPYC).", "r²SCAN+rVV10 states of a free atom in the DFT code (1 atoms): 43 s on 8 vCPUs (AMD EPYC).", "r²SCAN+rVV10 single point of a clean slab, for its band edges, in the DFT code (99 atoms): 8 s on one H200.", "rev-vdW-DF2 relaxation of a clean slab, 2 runs (99 atoms): 27 to 141 s each on 16 vCPUs (AMD EPYC).", "rev-vdW-DF2 points that settle a minimum, and its search for lower states, in the DFT code, 2 runs (100 atoms): 35 to 116 s each on one H100.", "PBEsol relaxation of a clean slab, 2 runs (99 atoms): 20 to 105 s each on 16 vCPUs (AMD EPYC, Intel Xeon).", "PBEsol points that settle a minimum, and its search for lower states, in the DFT code, 2 runs (100 atoms): 52 to 53 s each on one H100.", "rev-vdW-DF2 single point of a clean slab, with the search for lower states, in the DFT code (99 atoms): 82 s on 16 vCPUs (AMD EPYC).", "rev-vdW-DF2 states of a free atom in the DFT code (1 atoms): 30 s on 8 vCPUs (AMD EPYC).", "PBEsol single point of a clean slab, with the search for lower states, in the DFT code (99 atoms): 137 s on 16 vCPUs (Intel Xeon).", "PBEsol states of a free atom in the DFT code (1 atoms): 14 s on 8 vCPUs (AMD EPYC).", "HSE06+D3(BJ) single point of a clean slab, with the search for lower states, in the DFT code (99 atoms): 576 s on 32 vCPUs (AMD EPYC 9755).", "HSE06+D3(BJ) states of a free atom in the DFT code (1 atoms): 48 s on 8 vCPUs (AMD EPYC).", "HSE06+D3(BJ) single point of a clean slab, for its band edges, in the DFT code (99 atoms): 78 s on 32 vCPUs (AMD EPYC 9755).", "HSE06+D3(BJ) single points, with the search for lower states, in the DFT code (100 atoms): 36 s on one H100."]}